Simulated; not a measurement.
{"formula": "CaCu2GeSe4", "space_group": "I-42m", "property": "Bader charges", "method": {"name": "r²SCAN, with Bader's analysis of the density", "program": "our DFT code", "known_error": "In our tests on over 100 crystals, our DFT code's and VASP's mean charges of an element differed by 0.01 e in the median, and by about 0.3 e at most, in perchlorates, where our DFT code's match a calculation with all the electrons."}, "notes": ["A Bader charge is not an oxidation state: in a salt it's usually smaller, and in an alloy it also counts how the atoms share the space.", "Our own script averages the atoms' charges, and gives any maximum of the density on a bond between two like atoms of a non-metal or metalloid to those atoms.", "The remaining notes are on the crystal's structure and ground state.", "r²SCAN puts Cu's and Ag's filled d levels too high, so such a compound's gap is typically 0.6 to 1.1 eV too narrow, and can close."], "values": {"mean_charges_e": {"Ca": 1.52, "Cu": 0.41, "Ge": 1.0, "Se": -0.84}, "mean_basin_volumes_Å3": {"Ca": 15.8, "Cu": 16.2, "Ge": 16.0, "Se": 31.9}}, "structure": {"cell": {"a": 6.147, "c": 10.146}, "sites": [["Ca", "2a", 0, 0, 0], ["Cu", "4d", 0, 0.5, 0.25], ["Ge", "2b", 0, 0, 0.5], ["Se", "8i", 0.2169, 0.2169, 0.3574]], "relaxed_in": "r²SCAN", "starting_structure": "a calculated one from the Alexandria database"}, "ground_state": {"method": "r²SCAN", "program": "our DFT code", "energy_above_hull_meV_per_atom": 85, "magnetic_order": "none"}, "run_times": {"this_property": ["Our DFT code, r²SCAN single point with Bader charges (8 atoms, 200 k-points): 13 s on 4 vCPUs (AMD EPYC)."]}}